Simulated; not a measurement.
{"formula": "GeO2", "space_group": "P4_2/mnm", "property": "a dopant's or impurity's charge states, levels and formation energy", "of": {"defect": "Ce on Ge's site"}, "series": ["Guests on Ge's site in GeO2 (P4_2/mnm)", "Ce on Ge's site in different crystals"], "results": {"r²SCAN": {"method": {"name": "r²SCAN supercell at one k-point, searched from several starting structures in PBEsol, corrected for its size, and set against HSE06's band edges, with the energies of the states that are stable or nearly so from a larger supercell of 234 atoms", "program": "VASP 6.6.1 for the supercells and the alignment of the band edges, and our DFT code for the host's permittivities, gap in HSE06 and competing phases, with our own scripts for the search, the relaxations and the size correction", "known_error": "Levels of a 4f shell weren't checked against measurement. In r²SCAN, Eu's lay 1.1 and 2.9 eV nearer the valence band, in two crystals, than an empirical model of spectra puts them. Localised holes have come out as much as 0.8 eV too deep, which for Zn in Ga₂O₃ was 108% of the measured depth. Formation energies were checked only for 8 interstitial 3d metals in Si, and were 0.43 eV (16%) from measured ones on average, and mostly too low.", "formation_energies": "They are VASP's, all lowered by 0.27 eV, which is our DFT code's difference from it on single points at a charge of 0, each with its own elements. That is because VASP's PAW files here are lighter."}, "values": {"host_band_gap_in_HSE06_eV": 3.76, "stable_charges": [1, 0], "transition_levels": [{"charges": "+1/0", "rests_on": "the carrier's orbital in the distorted cell without it, which avoids self-interaction", "above_valence_band_eV": 0.27, "below_conduction_band_eV": 3.48, "kind": "hole localised at the defect"}], "formation_energy_with_fermi_level_at_valence_band_top_eV": {"+1": 3.35, "0": 3.63, "-1": 7.92}, "formation_energy_with_fermi_level_in_mid_gap_eV": 3.63, "growth_for_these_energies": {"favours_the_defect": "most", "chemical_potentials_from_elements_at_0_K_eV": {"Ce": -8.97, "Ge": -3.25}, "in_equilibrium_with": ["solid CeO₂ from the Materials Project"]}, "unpaired_electrons": {"+1": 1, "0": 0}, "capture_of_a_carrier": {"charge_before": 1, "captures": "electron", "zero_phonon_line_eV": 3.48, "relaxation_energy_eV": 1.15, "mean_phonon_energy_meV": 68, "huang_rhys_factor": 17.0, "classical_barrier_to_nonradiative_capture_eV": 1.18, "emission_peak_if_radiative_eV": 2.33, "emission_width_at_300_K_eV": 0.71}}, "bader_charges": {"method": "Bader's partition of r²SCAN's density in our DFT code, on VASP's structures and spins, in units of e. They are usually much smaller than formal charges.", "by_the_cell's_charge": {"0": {"guest": 2.43, "atom_that_it_replaces": 2.61, "nearest_neighbours": [{"element": "O", "count": 6, "mean_charge": -1.28, "in_the_perfect_crystal": -1.3}]}}}, "second_code": {"method": "Our DFT code repeated the stable states in r²SCAN as single points on VASP's structures and spins, with its own PAW files and its own energies of the elements. It then searched each for a lower electronic state, with the spin free and the atoms held. The structures, the band edges, any change in a larger supercell and any hydrogen-like estimate are taken from the first calculation, so those aren't checked. For a localised carrier only the closed shell at its structure was repeated, since its energy is taken from that.", "levels_above_valence_band": {"(+1/0)": {"VASP_eV": 0.27, "dft_eV": 0.25, "difference_as_percent_of_the_gap": -0.7}}, "formation_energy_from_the_elements_in_mid_gap": {"VASP_eV": -1.83, "dft_eV": -2.09, "difference_as_percent": -14.5}, "search_by_charge": {"0": "It found no state more than 0.05 eV lower."}}}, "HSE06": {"method": {"name": "HSE06 supercell at one k-point, with the atoms relaxed from where r²SCAN left them after a search in PBEsol, and corrected for its size, with r²SCAN's changes of energy in a larger supercell of 234 atoms", "program": "Our DFT code, after the semilocal runs in VASP 6.6.1, with our own scripts for the search, the relaxations and the size correction", "known_error": "Levels of a 4f shell weren't checked against measurement. In r²SCAN, Eu's lay 1.1 and 2.9 eV nearer the valence band, in two crystals, than an empirical model of spectra puts them. It usually binds a localised hole less deeply than the study in r²SCAN does."}, "values": {"host_band_gap_eV": 3.78, "stable_charges": [0], "transition_levels": []}}, "DD-RSH-CAM": {"method": {"name": "DD-RSH-CAM supercell at one k-point, with the atoms relaxed from where r²SCAN left them after a search in PBEsol, and corrected for its size, with r²SCAN's changes of energy in a larger supercell of 234 atoms", "program": "Our DFT code, after the semilocal runs in VASP 6.6.1, with our own scripts for the search, the relaxations and the size correction", "known_error": "Levels of a 4f shell weren't checked against measurement. In r²SCAN, Eu's lay 1.1 and 2.9 eV nearer the valence band, in two crystals, than an empirical model of spectra puts them. Localised holes have come out over 1 eV too deep, which for Li in MgO is over 150% of the measured depth."}, "values": {"host_band_gap_eV": 5.19, "stable_charges": [1, 0], "transition_levels": [{"charges": "+1/0", "above_valence_band_eV": 1.0, "below_conduction_band_eV": 4.19}], "capture_of_a_carrier": {"charge_before": 1, "captures": "electron", "zero_phonon_line_eV": 4.19, "relaxation_energy_eV": 1.51, "mean_phonon_energy_meV": 65, "huang_rhys_factor": 23.2, "classical_barrier_to_nonradiative_capture_eV": 1.19, "emission_peak_if_radiative_eV": 2.68, "emission_width_at_300_K_eV": 0.8}}}}, "agreement": "The functionals r²SCAN, HSE06 and DD-RSH-CAM disagree on whether this defect can turn positive (a donor level): in r²SCAN and DD-RSH-CAM it is stable at a charge of +1 and 0; in HSE06 at 0. A level counts here however deep it is, and needn't dope the crystal. The one level that can be compared is (+1/0): r²SCAN and DD-RSH-CAM put it 7% and 19% of the way up their gaps, and differ by 12% of the gap. These results aren't independent: the hybrids start from r²SCAN's structures and spins, or from each other's, and try no other charge, and r²SCAN takes HSE06's band edges.", "formation_energy_from_the_elements_in_mid_gap": {"about": "The guest comes from its element at 0 K, and any atom that it replaces returns to its own, so no compound limits their chemical potentials. The Fermi level is in the middle of HSE06's gap, and each method has its own lowest charge there. The elements have r²SCAN's structures and magnetic orders in each method, but for weak moments and moves worth under 0.05 eV, and any change that r²SCAN found in a larger supercell is added in each. Unless it's noted otherwise, the r²SCAN and rev-vdW-DF2 values are VASP's, shifted by our DFT code's difference from it on single points in r²SCAN. The HSE06 value comes from the same code and supercells as its levels, with no dispersion forces. The rev-vdW-DF2 value comes from single points in VASP on r²SCAN's structures and spins, at each charge within 0.5 eV of the lowest in r²SCAN. HSE06's and rev-vdW-DF2's formation energies haven't been checked against measurements. HSE06's value rests on elemental Ce, and a hybrid is poorly suited to a metal with partly filled d bands. The shift of VASP's values is 0.27 eV downwards.", "r²SCAN": {"program": "VASP, shifted towards our DFT code", "charge": 0, "energy_eV": -2.09}, "HSE06": {"program": "our DFT code", "charge": 0, "energy_eV": -2.69, "by_charge_with_fermi_level_at_valence_band_top_eV": {"0": -2.69}}, "rev-vdW-DF2": {"program": "VASP, shifted towards our DFT code", "charge": 0, "energy_eV": -1.52}, "agreement": {"on_the_sign": "they agree", "spread_eV": 1.17, "spread_as_percent_of_the_mean_size": 56}}, "explaining_quantities": {"about": "These are for the first supercell, and the charges that came out stable, except those whose energy is only an estimate. Each functional relaxes from the last one's structure, and stops once it's predicted to gain under 8 meV more (16 in r²SCAN, after its first step), so distances may be a few hundredths of an Å off its own minimum, or still the last one's. One k-point can split bonds that should be equal, by as much as 6% for a soft centre in a narrow gap, and so a splitting of that size doesn't show a real distortion. A guest's move off its site may be false too. Orbitals are Kohn–Sham ones at the supercell's one k-point, which misses the band edges, and count from that functional's own valence-band top with no correction for the cell's charge, so they aren't transition levels. The nearest atoms needn't all be bonded.", "host_band_edges_on_r²SCAN's_structure_with_the_mean_potentials_aligned": {"r²SCAN": {"valence_band_top_eV": 0.0, "conduction_band_bottom_eV": 2.48}, "HSE06": {"valence_band_top_eV": -0.94, "conduction_band_bottom_eV": 2.82}}, "host_static_permittivity_in_r²SCAN_principal_values": [10.5, 14.3, 14.3], "r²SCAN": {"moments_and_shares": "within VASP's atomic spheres", "nearest_atoms_of_the_replaced_atom_Å": {"O": [1.88, 1.88, 1.88, 1.88, 1.9, 1.9]}, "by_charge": {"+1": {"nearest_atoms_Å": {"O": [2.07, 2.11, 2.13, 2.16, 2.19, 2.22]}, "guest_off_its_site_Å": 0.32, "largest_move_of_a_host_atom_Å": 0.54, "percent_of_the_trapped_carrier_on_the_guest": 9}, "0": {"nearest_atoms_Å": {"O": [2.1, 2.1, 2.12, 2.13, 2.22, 2.23]}, "guest_off_its_site_Å": 0.27, "largest_move_of_a_host_atom_Å": 0.39, "the_cell's_moment_μB": 0, "highest_filled_orbital": {"eV": -0.19, "percent_on_the_guest": 0}, "lowest_empty_orbital": {"eV": 2.5, "percent_on_the_guest": 99}}}}, "HSE06": {"moments_and_shares": "Hirshfeld's and Voronoi's, in our DFT code", "nearest_atoms_of_the_replaced_atom_Å": {"O": [1.88, 1.88, 1.88, 1.88, 1.91, 1.91]}, "by_charge": {"0": {"nearest_atoms_Å": {"O": [2.08, 2.09, 2.12, 2.13, 2.2, 2.2]}, "guest_off_its_site_Å": 0.23, "largest_move_of_a_host_atom_Å": 0.36, "the_cell's_moment_μB": 0, "highest_filled_orbital": {"eV": -0.21, "percent_on_the_guest": 0}, "lowest_empty_orbital": {"eV": 4.64, "percent_on_the_guest": 95}}}}, "DD-RSH-CAM": {"moments_and_shares": "Hirshfeld's and Voronoi's, in our DFT code", "nearest_atoms_of_the_replaced_atom_Å": {"O": [1.87, 1.87, 1.87, 1.87, 1.92, 1.92]}, "by_charge": {"+1": {"nearest_atoms_Å": {"O": [2.07, 2.13, 2.14, 2.14, 2.19, 2.22]}, "guest_off_its_site_Å": 0.28, "largest_move_of_a_host_atom_Å": 0.49, "the_cell's_moment_μB": 1, "moment_on_the_guest_μB": 0.01, "highest_filled_orbital": {"eV": -0.23, "percent_on_the_guest": 0}, "lowest_empty_orbital": {"eV": 3.54, "percent_on_the_guest": 2}}, "0": {"nearest_atoms_Å": {"O": [2.08, 2.09, 2.14, 2.14, 2.21, 2.21]}, "guest_off_its_site_Å": 0.23, "largest_move_of_a_host_atom_Å": 0.36, "the_cell's_moment_μB": 0, "highest_filled_orbital": {"eV": -0.21, "percent_on_the_guest": 0}, "lowest_empty_orbital": {"eV": 6.47, "percent_on_the_guest": 1}}}}}, "structure": {"host": {"relaxed_in": "r²SCAN", "relaxed_by": "our DFT code", "cell": {"a": 4.412, "c": 2.87}, "sites": [["Ge", "2a", 0, 0, 0], ["O", "4f", 0.3061, 0.3061, 0]], "starting_structure": "a measured one from the Crystallography Open Database"}, "defect_in_r²SCAN": {"supercell_vectors_Å": [[0.0, 8.823, -5.74], [8.823, 0.0, -5.74], [-8.823, 0.0, -5.74]], "the_16_nearest_atoms_from_the_guest_by_charge_Å": {"+1": [["O", -0.71, 0.76, 1.79], ["O", -1.19, -1.74, 0.05], ["O", 1.73, 1.24, 0.03], ["O", -0.62, 0.98, -1.82], ["O", 1.11, -1.07, -1.55], ["O", 1.12, -1.07, 1.59], ["O", -2.7, 1.05, 0.04], ["O", -1.07, 2.77, 0.03], ["Ge", 0.29, -0.22, -2.96], ["Ge", 0.27, -0.23, 2.98], ["Ge", -2.11, 2.06, -1.4], ["Ge", -2.03, 2.07, 1.53], ["O", -1.11, -1.54, -2.83], ["O", 1.65, 1.13, -2.87], ["Ge", -2.01, -2.49, -1.42], ["O", -1.1, -1.6, 2.91]], "0": [["O", -0.75, 0.8, 1.79], ["O", -0.75, 0.8, -1.79], ["O", -1.26, -1.71, 0.0], ["O", 1.72, 1.27, 0.0], ["O", 1.09, -1.08, 1.6], ["O", 1.09, -1.08, -1.61], ["O", -2.75, 1.09, 0.0], ["Ge", 0.22, -0.21, 2.97], ["Ge", 0.22, -0.21, -2.97], ["O", -1.09, 2.79, 0.0], ["Ge", -2.06, 2.08, 1.48], ["Ge", -2.06, 2.08, -1.49], ["O", -1.15, -1.56, 2.88], ["O", -1.15, -1.56, -2.89], ["O", 1.59, 1.16, 2.89], ["O", 1.59, 1.16, -2.89]]}}}, "notes": {"on all the methods": ["Charges from +2 to −2 were calculated, in a supercell of 96 atoms whose images lie 10.5 Å apart. There, at one mean-value k-point, away from Γ, VASP relaxed 27 defect structures with PBEsol, and then, with r²SCAN, the best at each charge that the defect held. A relaxation stops, often at its first step in the second functional, once it is predicted to gain under 4 meV more in the first or 8 meV in the second (16 after its first step), and that gain is counted. One that runs out of steps may have up to 50 meV left. The size correction (after Kumagai and Oba) uses a static permittivity of 10.5 to 14.3 by axis. Of the structures in PBEsol, 4 began from random distortions, at a charge of 0. Where PBEsol left other forms near the best there, the lowest few were relaxed in r²SCAN too. That stage found no clearly lower state that is counted. Since the first supercell's size can decide between close structures, one more of them, at a charge of 0, was relaxed in r²SCAN in a larger one too. No clearly lower state came of that.", "An electron that might trap itself beside it wasn't sought.", "Only the nearest neighbours are listed, so longer bonds may be left out.", "Every value leaves out spin–orbit coupling, which in r²SCAN hardly changes the host's gap.", "The host was relaxed with its symmetry kept. On a coarser k-mesh that both codes took, VASP's gap with the supercell's PAW files differs from our DFT code's in HSE06 by −0.042 eV (−1.1%), and in DD-RSH-CAM by −0.134 eV (−2.6%). The conduction-band bottom is set by our DFT code's gap, so depths below it from VASP's cells would change by as much against VASP's own.", "DD-RSH-CAM's share of exact exchange comes from the electronic permittivity in r²SCAN, and wasn't made self-consistent. Fitted to the screening in the random-phase approximation on r²SCAN's bands, its inverse range is 1.53 Å⁻¹.", "The search can still miss a lower structure. In 91 settled defects of a random sample, twelve further random starting structures at each charge that they held lowered the least energy at some Fermi level by over 0.1 eV in 11, in r²SCAN's first supercell. The median of those falls was 0.4 eV (17% of the gap), and the largest 1.9 eV. Counting unstable charges too, 27 of 424 states fell by over 0.1 eV. This record's values include no such further random structures.", "To scale any error here, 0.1 eV is 2.7% of this crystal's gap in HSE06. The tests and other runs of ours that the methods' notes cite mostly used earlier builds of the programs."], "on r²SCAN": ["Aligned by the mean electrostatic potential, HSE06's valence-band top lies 0.94 eV below r²SCAN's, and its conduction-band bottom 0.34 eV above r²SCAN's, whose gap is 2.48 eV with the supercell's settings. Unless it is said below, a deep level stays put while those edges move, so its depth changes by that edge's shift.", "With r²SCAN, VASP also relaxed the states that are stable or nearly so in a larger supercell, of 234 atoms whose images lie 13.5 Å apart, and corrected them likewise. That changed their energies by −0.19 eV at +1 with the hole trapped and −0.24 eV at 0. The results include those changes, while the structures and the relaxation that follows a capture are the first cell's. Any other charge takes the change of the nearest one that was repeated without a trapped carrier. Counting from the valence-band top, the first cell alone gave (+1/0) at 0.33 eV. A still larger cell might move the formation energy by up to as much again, either way.", "At the level (+1/0) the hole is localised on a pair of O that were 2.48 Å apart. Its energy is taken from the orbital that it empties, in the distorted cell with that orbital filled, since r²SCAN would spread it out, and moves with the valence-band top from r²SCAN to HSE06.", "At a charge of 0, it has 6 O at 2.10 to 2.23 Å, where Ge had 6 O at 1.88 to 1.91 Å, and lies 0.3 Å off the site. At a charge of +1 the defect has the localised hole. It is shared by two O, which close from 2.48 to 2.23 Å and hold 53% and 23% of its orbital.", "At a charge of +1 the defect can capture an electron from the conduction-band bottom, which frees 3.48 eV. The atoms then move, by 2.0 amu^½ Å in mass-weighted distance, and give 1.15 eV to phonons, so the emission peaks at 2.33 eV. Of that relaxation, 0.33 eV is the correction for the cell's size, mostly for the ions' polarisation beyond it. The motion and its forces are only those within the cell. By the forces that set off that motion, the phonons' mean energy is 68 meV, and so the Huang–Rhys factor is 17. That makes the band 0.66 eV wide at half its height in the cold, and 0.71 eV at 300 K. The two states' parabolas cross 1.2 eV up, which is the classical barrier to capture without light. Any error in HSE06's gap passes into these energies. Stiff modes rule the phonons' mean energy, so the Huang–Rhys factor is a lower bound. This isn't the light of a transition within Ce's own d or f shells, which wasn't calculated. In our tests of an earlier version of this method in GaN, emission peaks were 0.15 to 0.9 eV too low, or 4 to 26% of its gap.", "Where Ce has a partly filled d or f shell, its levels are less sure, since r²SCAN misplaces such a shell. Spin–orbit coupling is left out, though it is strong in the f shell of Ce.", "With the Fermi level at the valence-band top, the formation energy is 4.79 eV at a charge of +2. By these runs that charge is never stable, and in a larger cell the defect may not keep it.", "O₂ is taken as no richer than at 1000 K and 1 bar, and all else is at 0 K.", "HSE06 often makes so wide a gap too narrow, by a few tenths of an eV or, in the widest, by over 2 eV, so levels may lie further from one edge or both than is given, and one just inside the true gap may be missed. The edges' error also passes into the formation energies of charged states, and of those with a shallow or localised carrier.", "The chemical potentials rest on energies at 0 K in r²SCAN, by our DFT code, of the elements, the host and any competing phases, each relaxed within its symmetry and searched for lower magnetic states in small cells. Those phases were picked from lists of known and predicted crystals by earlier calculations and learned potentials' estimates, so one may have been missed. Unmeasured cells that seem to be only the host with a little of the guest weren't counted.", "The formation energy depends only on the difference between the two chemical potentials, and other pairs may give the same."], "on HSE06": ["Our DFT code then relaxed the perfect cell and four of the defect's structures in HSE06, on the same lattice. The perfect cell's atoms moved by up to 0.01 Å, which gained 0.04 eV, and the defect's structures were given the same moves beforehand. The valence-band top and the gap of 3.78 eV are HSE06's by our DFT code for the crystal's own cell, whose atoms were relaxed likewise, but on a k-mesh and with its symmetry kept. That widened the gap by 0.02 eV.", "At each structure's end our DFT code searched for a lower electronic state, with the net spin free. The atoms were held in that search, so it can miss a state that is lower only once they have moved. For the states that count it found none more than 0.03 eV lower.", "With r²SCAN, VASP also relaxed the states that are stable or nearly so in a larger supercell, of 234 atoms whose images lie 13.5 Å apart, and corrected them likewise. That changed their energies by −0.19 eV at +1 and −0.24 eV at 0. HSE06 wasn't run in that cell, and its energies at those charges are given the same changes. Any other charge takes the change of the nearest one that was repeated without a trapped carrier. Where its own hole is spread and not trapped, that state takes the change of the one without it.", "The defect is neutral at every Fermi level, with no level found in the gap. No positive state was found to be stable in the gap (though the crossing (+1/0) lies only 0.06 eV inside the valence band). No negative state was found to be stable in the gap (though the crossing (0/−1) lies only 0.45 eV inside the conduction band).", "Counting from the valence-band top, the study from r²SCAN's energies, in HSE06's gap of 3.76 eV on r²SCAN's structure, has (+1/0) at 0.27 eV. That study's energy at a charge of +1 isn't plain r²SCAN's, whose self-interaction tends to spread a carrier. The trapped hole's energy is taken from its orbital, as calculated in the same structure without that carrier.", "At a charge of 0, it has 6 O at 2.08 to 2.20 Å, where Ge had 6 O at 1.87 to 1.92 Å.", "The defect's own relaxation in HSE06 gained 0.13 eV at +2, 0.04 eV at +1, 0.04 eV at 0 and 0.18 eV at −1.", "Where Ce has a partly filled d or f shell, its levels are less sure, since its starting structures and spins come from semilocal functionals, and a hybrid too can misplace such a shell. Spin–orbit coupling is left out, though it is strong in the f shell of Ce.", "HSE06 often makes so wide a gap too narrow, by a few tenths of an eV or, in the widest, by over 2 eV, so levels may lie further from one edge or both than is given, and one just inside the true gap may be missed."], "on DD-RSH-CAM": ["Our DFT code then relaxed the perfect cell and four of the defect's structures in DD-RSH-CAM, on the same lattice. The perfect cell's atoms moved by up to 0.01 Å, which gained 0.12 eV, and the defect's structures were given the same moves beforehand. The valence-band top and the gap of 5.19 eV are DD-RSH-CAM's by our DFT code for the crystal's own cell, whose atoms were relaxed likewise, but on a k-mesh and with its symmetry kept. That widened the gap by 0.04 eV. DD-RSH-CAM's share of exact exchange falls from 100% at short range to 25% at long range, which is the inverse of the crystal's electronic permittivity, and is half way between at 0.3 Å.", "At each structure's end our DFT code searched for a lower electronic state, with the net spin free. The atoms were held in that search, so it can miss a state that is lower only once they have moved. For the states that count it found none more than 0.03 eV lower.", "With r²SCAN, VASP also relaxed the states that are stable or nearly so in a larger supercell, of 234 atoms whose images lie 13.5 Å apart, and corrected them likewise. That changed their energies by −0.19 eV at +1 and −0.24 eV at 0. DD-RSH-CAM wasn't run in that cell, and its energies at those charges are given the same changes. Any other charge takes the change of the nearest one that was repeated without a trapped carrier. Where its own hole is spread and not trapped, that state takes the change of the one without it.", "As the Fermi level rises through the gap, the defect's charge goes from +1 to 0. (+1/0) lies 1.00 eV above the valence-band top and 4.19 eV below the conduction-band bottom. No negative state was found to be stable in the gap (though the crossing (0/−1) lies only 0.08 eV inside the conduction band).", "Counting from the valence-band top, the study from r²SCAN's energies, in HSE06's gap of 3.8 eV, has (+1/0) at 0.27 eV. That puts (+1/0) 3.48 eV below HSE06's conduction-band bottom. That study's energy at a charge of +1 isn't plain r²SCAN's, whose self-interaction tends to spread a carrier. The trapped hole's energy is taken from its orbital, as calculated in the same structure without that carrier.", "At a charge of 0, it has 6 O at 2.08 to 2.21 Å, where Ge had 6 O at 1.87 to 1.92 Å. At a charge of +1, with one unpaired electron and 78% of the atoms' spin on one O, it has 6 O at 2.07 to 2.22 Å, where Ge had 6 O at 1.87 to 1.92 Å, and lies 0.3 Å off the site.", "At a charge of +2 it can rearrange, but the best such structure that was found misses being stable by 0.00 eV where it comes nearest: it has 6 O at 2.00 to 2.36 Å, where Ge had 6 O at 1.87 to 1.92 Å, and lies 0.6 Å off the site, and one O atom has moved 1.0 Å off its site, and two O have formed a bond of 1.43 Å.", "The defect's own relaxation in DD-RSH-CAM gained 0.26 eV at +2, 0.16 eV at +1, 0.06 eV at 0 and 0.29 eV at −1.", "At a charge of +1 the defect can capture an electron from the conduction-band bottom, which frees 4.19 eV. The atoms then move, by 2.5 amu^½ Å in mass-weighted distance, and give 1.51 eV to phonons, so the emission peaks at 2.68 eV. Of that relaxation, 0.28 eV is the correction for the cell's size, mostly for the ions' polarisation beyond it. The motion and its forces are only those within the cell. By the forces that set off that motion, the phonons' mean energy is 65 meV, and so the Huang–Rhys factor is 23. That makes the band 0.74 eV wide at half its height in the cold, and 0.80 eV at 300 K. The two states' parabolas cross 1.2 eV up, which is the classical barrier to capture without light. Any error in DD-RSH-CAM's gap passes into these energies. Stiff modes rule the phonons' mean energy, so the Huang–Rhys factor is a lower bound. This isn't the light of a transition within Ce's own d or f shells, which wasn't calculated. This hybrid's light, as it's calculated here, wasn't checked against measurement.", "Where Ce has a partly filled d or f shell, its levels are less sure, since its starting structures and spins come from semilocal functionals, and a hybrid too can misplace such a shell. Spin–orbit coupling is left out, though it is strong in the f shell of Ce.", "In our tests on oxides of Zn, Cd or main-group metals, DD-RSH-CAM's gap was usually wider than the measured one, in nine of them by 0.7 eV on average. So this gap may be too wide, and levels may lie nearer one edge or both than is given.", "The search can miss holes that are trapped on separate anions, and the hybrid was given a further start for them only where its notes say so, on one choice of atoms. So a state with several holes may lie lower than any here, by some tenths of an eV or more, which would move or add levels on the valence band's side."]}, "run_times": ["HSE06 single point, with a search for lower states, in our DFT code (96 atoms): 311 s on 8 vCPUs (AMD EPYC).", "HSE06 relaxation, with a search for lower states, in our DFT code, 5 runs (96 atoms): 208 to 3,526 s each on 8 vCPUs (AMD EPYC, Intel Xeon).", "HSE06 band edges of the host in our DFT code (6 atoms): 5 s on 16 vCPUs (AMD EPYC).", "HSE06 relaxation of the host's own cell in our DFT code (6 atoms): 18 s on 8 vCPUs (AMD EPYC).", "HSE06 band edges of the host in our DFT code (6 atoms): 11 s on 8 vCPUs (AMD EPYC).", "DD-RSH-CAM single point, with a search for lower states, in our DFT code, 2 runs (96 atoms): 430 to 724 s each on 8 vCPUs (AMD EPYC, Intel Xeon).", "DD-RSH-CAM relaxation, with a search for lower states, in our DFT code, 5 runs (96 atoms): 293 to 7,803 s each on 8 vCPUs (AMD EPYC, Intel Xeon).", "DD-RSH-CAM band edges of the host in our DFT code (6 atoms): 8 s on 16 vCPUs (AMD EPYC).", "DD-RSH-CAM relaxation of the host's own cell in our DFT code (6 atoms): 23 s on 8 vCPUs (AMD EPYC).", "DD-RSH-CAM band edges of the host in our DFT code (6 atoms): 26 s on 8 vCPUs (AMD EPYC).", "HSE06 single point of a reference in our DFT code, 2 runs (1 to 2 atoms): 20 to 25 s each on 8 vCPUs (AMD EPYC).", "r²SCAN single point, with a search for lower states, in our DFT code, 3 runs (96 atoms): 49 to 100 s each on 8 vCPUs (AMD EPYC, Intel Xeon).", "r²SCAN single point of a reference in our DFT code, 2 runs (1 to 2 atoms): 3 to 4 s each on 8 vCPUs (AMD EPYC)."]}